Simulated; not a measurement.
{"formula": "SrCa12Zn6", "space_group": "Im-3", "property": "orbital make-up of the electronic states", "method": {"name": "r²SCAN, with Löwdin's projections of the states", "program": "our DFT code", "known_error": "In our tests on 61 crystals, our DFT code and VASP agreed within 0.05 eV on a centre and 1 point on a share nine times in ten, but another choice of orbitals often changes a share by 10 to 60% of itself, and typically moves a centre by 0.1 eV, or by 0.3 for an early metal's d and 0.7 for a metal's p."}, "notes": ["Our DFT code projects the states on free atoms' orbitals, made orthogonal by Löwdin's method, and our own script averages over energy, so counts and shares are approximate.", "A shell's centre is the mean energy of the middle 80% of its filled states, over all its element's atoms, and its marks are the means around their 10% and 90% points. Its count includes its share of the bonds, so a formally empty shell has one too.", "In our tests against measurement (in arXiv:1505.05245 and arXiv:2007.11150), r²SCAN put the d states of Zn and Cd 1.6 to 3.2 eV too high.", "Energies are from the Fermi level, and states are counted down to −17 eV. A shell may have gaps between its marks, so its centre is a mean and needn't be a level. Weight in a distant band can pull a mark far out, and the centre too.", "Densities of states are of both spins, and are converged to about 5%, except beside narrow peaks and in dips. Those at the Fermi level are averaged over about 0.1 eV, so beside a steep edge they take in its tail.", "The rest of the states lies in shells that aren't named, such as most elements' outer s, or in no orbital, as between the atoms. Most metals' empty p shells aren't projected on, so their neighbours' counts and shares take in part of that weight.", "The empty d shells of Sr and Ca are projected on for the shares, and not for the counts.", "The d shells of Sr and Ca are wide enough to take in part of the neighbours' states, so their weight at the Fermi level can be too high."], "structure": {"cell": {"a": 10.858}, "sites": [["Sr", "2a", 0, 0, 0], ["Ca", "24g", 0, 0.1912, 0.306], ["Zn", "12e", 0.1129, 0, 0.5]], "relaxed_in": "r²SCAN", "starting_structure": "a calculated one from the Alexandria database"}, "values": {"filled_shells": {"Zn 3d": {"electrons_per_atom": 10.0, "centre_eV": -7.44, "lower_mark_eV": -7.8, "upper_mark_eV": -7.2}}, "states_at_the_fermi_level_per_eV_per_atom": 0.76, "mean_states_per_eV_per_atom_in_ranges_from_the_fermi_level": {"−1.5 to 0 eV": 0.62, "−0.3 to 0 eV": 0.74, "0 to 0.3 eV": 0.96, "0 to 1.5 eV": 1.05}, "shares_at_the_fermi_level_percent": {"Ca 3d": 54, "Sr 4d": 8, "the rest": 38}, "states_at_the_fermi_level_per_eV_per_atom_of_its_element": {"Sr 4d": 1.09, "Ca 3d": 0.65, "Zn 3d": 0.005}}, "ground_state": {"method": "r²SCAN", "program": "our DFT code", "energy_above_hull_meV_per_atom": 54, "magnetic_order": "none"}, "notes_on_the_results": {"notes": ["Within 1.5 eV of the Fermi level the density of states, per eV and atom and averaged over about 0.1 eV, is highest (1.48) at +1.10 eV. It stays above half of that from −0.03 to +1.28 eV. Within 1.5 eV of the Fermi level it is lowest (0.11) at +1.45 eV."]}, "run_times": {"this_property": ["Our DFT code, r²SCAN single point with density of states, 2 runs (19 atoms, 5×5×5 k-mesh, 9×9×9 k-mesh for the density of states): 23 to 39 s each on 16 vCPUs.", "Of these, the runs added for the analysis of the shells (methods run: r²SCAN) used 6.1 vCPU-minutes.", "Of these, the runs added for the analysis of the Fermi level (methods run: r²SCAN) used 10 vCPU-minutes.", "A calculation may also rest on runs that weren't added for it."]}}